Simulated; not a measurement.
{"formula": "K2SrNb6Cl18", "space_group": "R-3", "property": "lattice thermal conductivity", "of": {"temperature_K": 600}, "method": {"name": "the phonons' Boltzmann equation with three-phonon, four-phonon and isotope scattering, and wave-like tunnelling between branches, on forces from r²SCAN", "program": "The DFT code, phono3py 4.13 and FourPhonon 1.3, with our own scripts for the force constants", "known_error": "In our tests near 300 K, some in PBEsol, crystals that were too anharmonic for this method or had imaginary modes came out at 0.3 to 4 times the measured value."}, "notes": ["An element's sites are numbered in the order in which the structure lists them.", "Wavevectors q are in the reciprocal axes of the conventional cell.", "The remaining notes are on the crystal's structure and ground state.", "The gap of a halide in r²SCAN is typically 25 to 35% too narrow, by our tests."], "caution": "Some of these results are doubtful; see the notes after them.", "structure": {"cell": {"a": 9.397, "c": 26.126}, "sites": [["K", "6c", 0, 0, 0.2777], ["Sr", "3a", 0, 0, 0], ["Nb", "18f", 0.029, 0.1924, 0.5455], ["Cl", "18f", 0.0341, 0.2255, 0.3917], ["Cl", "18f", 0.0425, 0.2758, 0.937], ["Cl", "18f", 0.0727, 0.248, 0.1667]], "relaxed_in": "r²SCAN", "starting_structure": "a measured one from the Crystallography Open Database"}, "values": {"conductivity_W_per_m_K": null}, "ground_state": {"method": "r²SCAN", "program": "dft", "energy_above_hull_meV_per_atom": 0, "magnetic_order": "none"}, "notes_on_the_results": {"notes": ["The conductivity isn't settled, since at 600 K the calculated widths of its phonons are on average 9.2% of their frequencies, and we trust this perturbation theory only up to 8%. Without four-phonon scattering, whose calculated rates are unsure once they are so high, the mean width would be 4.9%. The fitted force constants give no imaginary phonon.", "The solution itself came to 0.43 W/(m K), as a mean over directions. That and the figures below may be far off, and count as no values. In our tests, crystals that were too anharmonic mostly came out at 0.4 to 0.9 times their measured conductivities, but CuI at 4 times. The force constants were fitted to the forces in 52 randomly displaced supercells, with Born charges found by perturbation theory with r²SCAN.", "By direction, the solution came to 0.43 W/(m K) in the plane of a and b, and 0.42 along c.", "The heat capacity is 1.65 MJ/(m³ K). In displacements as large as classical thermal motion's, the cubic forces are 23% of the harmonic ones. The strongest bonds set that figure, which says little of a loosely held atom. Over all the modes, most of which carry little heat, the phonons' widths are on average 9.2% of their frequencies, and would be 4.9% without four-phonon scattering. Four-phonon collisions make 27% of the scattering of those that carry the heat.", "Half of the heat is carried by phonons below 27 cm⁻¹, and nine tenths below 46, in a spectrum that reaches 364 and whose widest gap runs from 183 to 206. Half is carried by free paths of over 10 nm, in modes that hold 0.37% of the heat capacity. Half is carried by phonons that are faster than 1.9 km/s, and half by those that live longer than 4.4 ps. These medians follow whichever modes still carry the heat, so more scattering can raise them.", "By frequency, in steps of 20 cm⁻¹ from zero, the shares of the heat are 37, 48, 8, 0, 0, 1, 1 and 1%, with 5% above 160. By branch, counted from the lowest at each wavevector, the first 6 carry 32, 31, 24, 3, 2 and 1%, and the other 75 together 7%.", "These are the 8 modes with the largest shares of the heat on this mesh of 225 wavevectors, each with its number of equivalent wavevectors, its frequency, speed and lifetime, and their joint share: branch 2 at q = (1/5, 0, 0), ×6, 19 cm⁻¹, 2.3 km/s, 8.5 ps, 6.7%; branch 3 at q = (1/5, 0, 0), ×6, 27 cm⁻¹, 3.0 km/s, 3.5 ps, 4.7%; branch 1 at q = (1/5, 0, 1/3), ×6, 18 cm⁻¹, 2.4 km/s, 6.5 ps, 4.6%; branch 3 at q = (1/5, 0, 1/3), ×6, 29 cm⁻¹, 3.0 km/s, 4.2 ps, 4.6%; branch 3 at q = (0, 1/5, 1/3), ×6, 31 cm⁻¹, 2.7 km/s, 4.6 ps, 4.2%; branch 1 at q = (1/5, 0, 0), ×6, 13 cm⁻¹, 1.6 km/s, 11 ps, 4.2%; branch 3 at q = (0, 0, 1/3), ×2, 15 cm⁻¹, 3.5 km/s, 14 ps, 3.9%; branch 2 at q = (1/5, 0, 1/3), ×6, 20 cm⁻¹, 2.2 km/s, 6.5 ps, 3.7%. The modes nearest Γ also stand for the longer waves that the mesh misses, so their shares, and those of the lowest frequencies, depend on the mesh. The four-phonon rates are sampled at random, so the lifetime and share of a mode that is scattered mostly that way can be far off.", "It would be 24% higher without four-phonon scattering, the same with one isotope of each element, and the same by relaxation times. Tunnelling between modes gives 45% of it, or 0.19 W/(m K), which is left out of the shares of the heat above. Our own correction for the longest sound waves, which phono3py's mesh samples poorly, gives 10% of the conductivity. In grains of 100 nm, whose walls scatter every phonon, it is 0.40 W/(m K), or 93% as much. That includes 0.19 W/(m K) of tunnelling, which was calculated again with the walls' scattering added to the modes' widths. Of the heat in those grains, tunnelling aside, half is carried below 27 cm⁻¹ and nine tenths below 48, and the lowest three branches carry 85%. With tunnelling, the conductivity within such a grain is 0.40 W/(m K) along a, 0.40 along b and 0.39 along c. Tunnelling isn't calculated again for the mean values without four-phonon scattering and with one isotope of each element, but is held at 0.19 W/(m K).", "By the fitted force constants, the lowest optical mode at Γ is 50 cm⁻¹, with 74% of its kinetic energy on Cl (33% on Cl1 and 25% on Cl2) and 22% on Nb; and the lowest mode of the waves that double the cell, at q = (0, 0, 3/2), is 29 cm⁻¹, moving the atoms mostly perpendicular to c, with 49% of its kinetic energy on Cl (19% on Cl3 and 18% on Cl1) and 48% on Nb. Under 40 cm⁻¹ the fit can be off by tens of cm⁻¹, and can hide a weak instability. A mode can be low because its atoms are heavy, so these shares needn't show which atom is held most loosely.", "At 600 K its phonons are strongly damped. Heat then also shifts their frequencies, which is left out, and can change the value by a third or more.", "A separate calculation of its harmonic spectrum, by frozen waves, found no imaginary mode at its own wavevectors."]}, "run_times": {"this_property": ["Drawing of randomly displaced supercells: 2 s on 4 vCPUs (AMD EPYC).", "r²SCAN single point, 56 runs: from 13 s (108 atoms, 2 k-points) to 82 s (135 atoms, 2×2×2 k-mesh) on 16 vCPUs, summing to 26 min.", "r²SCAN DFPT permittivity and Born charges with their ground state (27 atoms, 50 k-points, further k-points of its own for the field's response): 48 s on 16 vCPUs (AMD EPYC).", "phono3py and FourPhonon, phonon Boltzmann transport with three-phonon scattering and randomly sampled four-phonon processes, after a fit of force constants to given forces (27 atoms, 225 three-phonon q-points): 9.2 min on 16 vCPUs (AMD EPYC).", "Together these used 9.5 vCPU-hours."]}}